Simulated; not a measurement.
{"formula": "Cs3NaSn4", "space_group": "Cmcm", "property": "Bader charges", "method": {"name": "r²SCAN, with Bader's analysis of the density", "program": "our DFT code", "known_error": "In our tests on over 100 crystals, our DFT code's and VASP's mean charges of an element differed by 0.01 e in the median, and by about 0.3 e at most, in perchlorates, where our DFT code's match a calculation with all the electrons."}, "notes": ["Sites are numbered by element in the order of the structure's list, and are given only where an element's atoms differ by 0.05 e or more.", "A Bader charge is not an oxidation state: in a salt it's usually smaller, and in an alloy it also counts how the atoms share the space.", "Our own script averages the atoms' charges, and gives any maximum of the density on a bond between two like atoms of a non-metal or metalloid to those atoms.", "The values leave out spin–orbit coupling."], "values": {"mean_charges_e": {"Cs": 0.71, "Na": 0.79, "Sn": -0.73}, "charges_of_unlike_sites_e": {"Sn1": -0.68, "Sn2": -0.77}, "mean_basin_volumes_Å3": {"Cs": 44.7, "Na": 11.5, "Sn": 51.1}}, "structure": {"cell": {"a": 7.397, "b": 17.272, "c": 10.967}, "sites": [["Cs", "4c", 0, 0.2387, 0.25], ["Cs", "8f", 0, 0.3891, 0.5535], ["Na", "4a", 0, 0, 0], ["Sn", "8f", 0, 0.1697, 0.6173], ["Sn", "8g", 0.2064, 0.951, 0.25]], "relaxed_in": "r²SCAN", "starting_structure": "a calculated one, made by putting other elements into a structure from the Materials Project or the Crystallography Open Database and relaxing it with the learned potential PET-OMat"}, "ground_state": {"method": "r²SCAN", "program": "our DFT code", "energy_above_hull_meV_per_atom": 0, "magnetic_order": "none"}, "notes_on_the_results": {"notes": ["The remaining notes are on the crystal's structure and ground state.", "At its size, the gap in r²SCAN is typically 20 to 40% too narrow, by our tests, and can be under half the real one."]}, "run_times": {"this_property": ["Our DFT code, r²SCAN single point with Bader charges (16 atoms, 72 k-points): 22 s on 4 vCPUs (AMD EPYC)."]}}